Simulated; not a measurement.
{"formula": "FrGdMo2O8", "space_group": "P-3m1", "property": "refractive index and optical absorption", "method": {"name": "r²SCAN+U by independent particles, moved to HSE06's gap, without excitons, local fields, phonons or spin–orbit coupling", "program": "dft", "known_error": "We have no test on magnets, and in our tests on 54 other crystals with direct gaps over 1.2 eV, it missed the refractive index measured below the gap by 3% on average."}, "notes": ["In a magnet one shift for all transitions is crude, and those within an ion's own shell, which colour many such crystals, are missing. r²SCAN+U misplaces the f levels of Gd, so the transitions from or to them are unreliable.", "Spin–orbit coupling, which is left out, narrows the band gap by an estimated 0.07 eV, and may move the onsets by as much.", "The onsets share the error of HSE06's gap. In our tests on 35 oxides of early transition metals to which it gave over 4 eV, HSE06's gap was always wider than the measured one, mostly an edge of absorption, by 1.0 eV on average.", "The remaining notes are on the crystal's structure and ground state.", "Nearly all the compounds of Fr from which the hull is built are copies of like elements' compounds, so a missing competing phase is likelier than usual.", "In our tests on oxides, the gap in r²SCAN with a U missed measured ones by 0.5 eV on average, and was about as often too wide as too narrow.", "r²SCAN+U can choose the wrong magnetic order, or give one to a crystal that really has none."], "caution": "The crystal's structure or ground state is in some doubt; see the notes after the results.", "values": {"refractive_index_at_long_wavelengths": 1.76, "electronic_permittivity": 3.11, "refractive_index_at_589_nm": 1.8, "refractive_index_at_589_nm_by_polarisation": {"across c": 1.79, "along c": 1.82}, "birefringence_at_long_wavelengths": 0.032, "birefringence_at_589_nm": 0.033, "abbe_number": 31, "onset_of_direct_absorption_at_1_per_μm_eV": 5.59, "onset_above_band_gap_eV": 0.06, "onset_of_direct_absorption_at_10_per_μm_eV": 5.77, "direct_absorption_at_589_nm_per_μm": 0, "efficiency_of_an_ideal_solar_cell_0.5_μm_thick_by_direct_absorption_percent": 0.0}, "structure": {"cell": {"a": 6.066, "c": 8.434}, "sites": [["Fr", "1a", 0, 0, 0], ["Gd", "1b", 0, 0, 0.5], ["Mo", "2d", "1/3", "2/3", 0.268], ["O", "2d", "1/3", "2/3", 0.0637], ["O", "6i", 0.1727, 0.8273, 0.3355]], "relaxed_in": "r²SCAN+U (U = 2.7 eV on Mo)", "starting_structure": "a guess, made by putting other elements into another crystal's structure, with its cell estimated from like compounds, by learned potentials and a fit to DFT's volumes"}, "ground_state": {"method": "r²SCAN+U", "program": "dft", "energy_above_hull_meV_per_atom": 29, "magnetic_order": "ferromagnetic", "kind_of_order_is_decided_in_this_method": false}, "notes_on_the_results": {"notes": ["Every transition is moved up by 1.01 eV, which makes the least direct gap 5.54 eV, as in HSE06. That is also its band gap, to within 0.02 eV.", "The transition across r²SCAN+U's least direct gap, at Γ, is forbidden or nearly so: its Kane energy 2|p|²/m is under 0.01 eV. The first transition at that point whose mean Kane energy is 1 eV or more lies 0.06 eV higher.", "The polarisations' onsets lie close together: their spread, from where one reaches 1 per μm to where all do, is 0.01 eV.", "Up to 13 eV, the mean ε₂, smoothed by 0.1 eV, has peaks of 5.7 at 6.3 eV, 3.7 at 8.7 eV, 3.1 at 10.4 eV and 3.1 at 11.0 eV.", "The remaining notes are on the crystal's structure and ground state.", "The crystal lies 29 meV per atom above another structure of this formula, one built by analogy with a form of CsGdMo₂O₈, in space group P2/c.", "The magnetic order is undecided, since the lowest states are too close to rank with confidence.", "The gap depends on the order: in r²SCAN+U and on the same k-points, another state, with opposed spins and no net moment, has a gap that is 0.09 eV wider."]}, "run_times": {"this_property": ["HSE06 single point with band energies (12 atoms, 18 k-points, bands at 2 k-points, spin-polarised): 36 s on 16 vCPUs (Intel Xeon).", "r²SCAN+U single point with independent-particle optics, 2 runs (12 atoms, 144 k-points, spin-polarised): 2.0 min (1 k-point for the optics, 52 empty bands) and 17 min (73 empty bands, k·p interpolation between the k-points) on 4 vCPUs (Intel Xeon).", "Together these used 88 vCPU-minutes."]}}